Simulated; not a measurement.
{"formula": "Ca3In2Si3O12", "space_group": "Ia-3d", "property": "point defect", "of": {"defect": "Si on In's site"}, "method": {"name": "r²SCAN supercell at one k-point, searched from several starting structures in PBEsol, relaxed in VASP, given its energies by single points in our DFT code, corrected for its size, and set against HSE06's band edges", "program": "VASP 6.6.1 for the supercells' structures, with our DFT code for their energies, our DFT code for the band edges and the permittivity, and pydefect 0.10.1 for the correction", "known_error": "This sort of defect wasn't checked systematically, but donors' levels deeper than 0.1 eV were 0.4 eV from measured ones on average, and anion vacancies' 0.6 eV; formation energies were 0.5 eV off for Schottky and Frenkel pairs, nearly all in halides, and a like calculation of neutral oxygen vacancies was 0.8 eV off. All those tests but the oxygen vacancies' had VASP's energies for the supercells, and not our DFT code's. The cells weren't relaxed again in our DFT code, which would usually change the energies only slightly."}, "notes": ["Charges from +1 to −1 were calculated, in a supercell of 80 atoms whose images lie 10.7 Å apart. There, at one mean-value k-point, away from Γ, VASP relaxed ten defect structures with PBEsol, and then, with r²SCAN, the best at each charge that the defect held. A relaxation stops, often at its first step in the second functional, once it is predicted to gain under 4 meV more in the first or 8 meV in the second, and that gain is counted. One that runs out of steps may have up to 50 meV left. The size correction (after Kumagai and Oba) uses a static permittivity of 9.6.", "The remaining notes are on the crystal's structure and ground state.", "The gap in r²SCAN is typically 20 to 30% too narrow, by our tests."], "caution": "Some of these results are doubtful; see the notes after them.", "structure": {"cell": {"a": 12.331}, "sites": [["Ca", "24c", 0.125, 0, 0.25], ["In", "16a", 0, 0, 0], ["Si", "24d", 0.375, 0, 0.25], ["O", "96h", 0.0404, 0.0528, 0.6611]], "relaxed_in": "r²SCAN", "starting_structure": "a calculated one from the Materials Project"}, "values": {"host_band_gap_eV": 5.66, "stable_charges": [1, 0], "further_charges_may_be_stable": true, "transition_levels": [{"charges": "+1/0", "above_valence_band_eV": null, "below_conduction_band_eV": null}], "formation_energy_with_fermi_level_at_valence_band_top_eV": {"+1": -1.98, "0": null, "-1": 9.48}, "formation_energy_with_fermi_level_in_mid_gap_eV": 0.86, "growth_for_these_energies": {"favours_the_defect": "most", "chemical_potentials_from_elements_at_0_K_eV": {"Si": -2.63, "In": 0.0}, "in_equilibrium_with": ["elemental In", "solid CaSiO₃ from the Materials Project", "solid SiO₂ from the Materials Project"]}, "opposite_growth": {"chemical_potentials_from_elements_at_0_K_eV": {"Si": -7.54, "In": -2.98}, "in_equilibrium_with": ["O₂ gas at 1000 K and 1 bar", "solid In₂O₃ from the Materials Project", "solid Ca₂SiO₄ from the Materials Project"], "adds_to_formation_energy_eV": 1.92}, "unpaired_electrons": {"+1": 0, "0": 1}}, "ground_state": {"method": "r²SCAN", "program": "our DFT code", "energy_above_hull_meV_per_atom": 0, "magnetic_order": "none"}, "notes_on_the_results": {"notes": ["Aligned by the mean electrostatic potential, HSE06's valence-band top lies 0.81 eV below r²SCAN's, and its conduction-band bottom 0.27 eV above r²SCAN's, whose gap is 4.59 eV with the supercell's settings. Unless it is said below, a deep level stays put while those edges move, so its depth changes by that edge's shift.", "The formation energies and levels are from single points in our DFT code with r²SCAN, at the same k-point, on the structures that VASP relaxed: the perfect cell's and the defect's at charges of +1 and −1, and also as the trapped electron distorts it. The elements' energies are our DFT code's too, as the chemical potentials are. The structures, the spins, the orbitals that decide which states count and the relaxation that follows a capture are VASP's. So are r²SCAN's own gap and band edges above.", "It isn't known whether the defect can turn negative.", "At a charge of +1, it has 6 O at 1.85 Å, where In had 6 O at 2.15 Å. At a charge of 0 the defect has the localised electron. 47% of its orbital is on one In, with 27% in all on four O nearby. The In's 6 bonds to O, of 2.14 to 2.20 Å, lengthen by 0.14 Å.", "At a charge of −1 it or the atoms near it can rearrange, but the best such structure that was found misses being stable by 0.44 eV where it comes nearest: it has 3 O at 1.79 to 1.88 Å, where In had 6 O at 2.15 Å (of which 3 O are now 2.64 to 2.74 Å away), and lies 0.4 Å off the site.", "The following capture's numbers are only for information, and aren't settled, since the energy of one of its two charges isn't. At a charge of 0 the defect can capture a hole from the valence-band top, which frees 5.36 eV. The atoms then move, by 2.1 amu^½ Å in mass-weighted distance, and give 1.37 eV to phonons, so the emission peaks at 3.99 eV. Of that relaxation, 0.39 eV is the correction for the cell's size, mostly for the ions' polarisation beyond it. The motion and its forces are only those within the cell. By the forces that set off that motion, the phonons' mean energy is 67 meV, and so the Huang–Rhys factor is 20. That makes the band 0.71 eV wide at half its height in the cold, and 0.77 eV at 300 K. The two states' parabolas cross 2.9 eV up, which is the classical barrier to capture without light. Any error in HSE06's gap passes into these energies.", "At a charge of 0 the electron is loosely trapped. In our tests such ones came out up to 1.1 eV deeper than in HSE06, so that charge's energy and levels aren't settled.", "These numbers aren't settled, and are only for information. With the Fermi level at the valence-band top, the formation energy came out at 3.38 eV at a charge of 0. A localised carrier's energy is from an orbital of the distorted cell without it, and moves with its band edge from r²SCAN to HSE06. Counted from the valence-band top, the runs put the level (+1/0) at 5.36 eV.", "O₂ is taken as no richer than at 1000 K and 1 bar, and all else is at 0 K. With the Fermi level less than 1.98 eV above the valence-band top its energy is below zero, so it would form until it had pushed the Fermi level back.", "Only the nearest neighbours are listed, so longer bonds may be left out. HSE06 often makes so wide a gap too narrow, by a few tenths of an eV or, in the widest, by over 2 eV, so levels may lie further from one edge or both than is given, and one just inside the true gap may be missed. The edges' error also passes into the formation energies of charged states, and of those with a shallow or localised carrier."]}, "run_times": {"this_property": ["Our DFT code, r²SCAN single point (80 atoms, 3×3×3 k-mesh): 11 s on 16 vCPUs (AMD EPYC).", "Our DFT code, HSE06 single point (80 atoms, 2×2×2 k-mesh): 2.9 min on 32 vCPUs (AMD EPYC).", "Our DFT code, r²SCAN single point with band energies (80 atoms, 3×3×3 k-mesh, bands at 4 k-points): 12 s on 16 vCPUs (AMD EPYC).", "Our DFT code, r²SCAN DFPT Γ-point phonons, permittivity and Born charges with their ground state (80 atoms, 3×3×3 k-mesh, further k-points of its own for the field's response): 5.4 min on 16 vCPUs (AMD EPYC).", "pydefect, finite-size charge corrections, 17 runs: 2 to 3 s each on 4 vCPUs (AMD EPYC), summing to 35 s.", "Our DFT code, r²SCAN single point, 4 runs (80 atoms, 1 k-point): from 21 s (charged cell) to 29 s on 4 vCPUs (Intel Xeon), summing to 99 s.", "Our DFT code, r²SCAN single point with band energies, 2 runs (80 atoms, 3×3×3 k-mesh, bands at 11 k-points): 3.5 to 5.2 min each on 4 vCPUs (Intel Xeon).", "Its runs, timed or not, include those on the perfect crystal, and any on an element, but not those behind its hull of competing phases."]}}